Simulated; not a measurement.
{"formula": "LaGaSn2", "space_group": "P4/mmm", "property": "relaxed structure and formation energy", "method": {"name": "r²SCAN", "program": "dft", "known_error": "On alloys and other crystals with few anions or none in our tests, it missed measured formation enthalpies by 0.05 eV per atom and volumes by 1.5% on average. Its competing phases and elements may have used any of our builds. Put on one zero, their energies agreed within 0.13 meV per atom in nine of ten, but about one magnetic run in fifty ended in another state."}, "notes": ["A learned potential took the relaxation's first steps, and DFT finished it. No distortion of lower symmetry was looked for, except any that an order of spins or orbitals brings, so the crystal may be unstable against one.", "The values with spin–orbit coupling rest on a further run, with no atom moved. All the others leave it out.", "The hull is built from a list of measured and predicted phases of these elements, in the same method. Most of those were relaxed by a learned potential and then loosely by DFT, which in a few left the potential's cell as it was.", "The states at the Fermi level are averaged over about 0.1 eV.", "The formation energy is relative to double hcp La, α-Ga and grey Sn.", "Our list of phases has no other structure of this formula, so none was compared.", "r²SCAN puts grey tin, the reference for Sn, about 0.1 eV per atom too far below white tin, the metal (against the real difference in Mehl et al., arXiv:2010.07168). So a metal's formation energy can be about 0.1 eV too high for each Sn atom, as our fit to measured intermetallics also finds, with a wide scatter. That changes its energy above the hull only where elemental Sn is a competing phase."], "structure": {"cell": {"a": 4.616, "c": 4.845}, "sites": [["La", "1a", 0, 0, 0], ["Ga", "1c", 0.5, 0.5, 0], ["Sn", "2e", 0, 0.5, 0.5]], "relaxed_in": "r²SCAN", "before_relaxation": {"source": "a calculated one from the Alexandria database", "space_group": "P4/mmm", "cell": {"a": 4.635, "c": 4.846}, "sites": [["La", "1a", 0, 0, 0], ["Ga", "1c", 0.5, 0.5, 0], ["Sn", "2e", 0, 0.5, 0.5]]}}, "values": {"formation_energy_eV_per_atom": -0.556, "energy_above_hull_meV_per_atom": 53, "cohesive_energy_eV_per_atom": 3.88, "band_gap_eV": 0.0, "states_at_fermi_level_per_eV_per_atom": 0.36, "unenhanced_sommerfeld_coefficient_mJ_per_K2_per_mol_of_atoms": 0.85, "density_g_per_cm3": 7.18, "volume_Å3_per_atom": 25.81, "magnetic_order": "none", "formation_energy_with_spin_orbit_eV_per_atom": -0.557, "band_gap_with_spin_orbit_eV": 0.0, "states_at_fermi_level_with_spin_orbit_per_eV_per_atom": 0.34, "dimensions_of_bonding": 3, "is_polar": false, "nearest_neighbours_Å": {"La–Ga": 3.26, "Sn–Sn": 3.26}, "neighbours": {"La": "4 Ga at 3.26 Å and 8 Sn at 3.35 Å [cuboctahedron]", "Ga": "4 La at 3.26 Å and 8 Sn at 3.35 Å [cuboctahedron]", "Sn": "4 Sn at 3.26 Å, 4 La at 3.35 Å and 4 Ga at 3.35 Å"}, "lowest_mixture_of_other_formulas": [{"formula": "LaGaSn", "space_group": "P3m1", "share_of_atoms": 0.75, "formation_energy_eV_per_atom": -0.811, "structure_is_from": "Alexandria"}, {"formula": "Sn", "share_of_atoms": 0.25}], "energy_above_that_mixture_meV_per_atom": 53}, "notes_on_the_results": {"notes": ["The relaxed crystal is itself among the listed phases, one from Alexandria.", "No lower state came from starting with parallel or opposed spins."]}, "run_times": {"relaxation_and_ground_state": ["The learned potential PET-MAD, first guess at the structure, which DFT may not use (4 atoms): 14 s on 4 vCPUs (Intel Xeon).", "r²SCAN single point, 12 runs: from 6 s (4 atoms, 320 k-points, light settings) to 15 s (8 atoms, 160 k-points, spin-polarised, light settings) on 4 vCPUs (AMD EPYC), summing to 1.9 min.", "r²SCAN relaxation (4 atoms, 360 k-points, 4 steps): 12 s on 4 vCPUs (AMD EPYC).", "r²SCAN relaxation (4 atoms, 2,016 k-points, 4 steps): 10 s on 16 vCPUs (AMD EPYC).", "r²SCAN single point with band energies (4 atoms, 432 k-points, bands at 209 k-points): 14 s on 4 vCPUs (AMD EPYC).", "r²SCAN single point with density of states (4 atoms, 1,372 k-points): 14 s on 4 vCPUs (AMD EPYC).", "r²SCAN+SOC single point with density of states (4 atoms, 1,372 k-points): 13 s on 16 vCPUs (AMD EPYC).", "Together these used 17 vCPU-minutes."]}}